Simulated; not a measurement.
{"material": "amorphous SiO₂/largely crystalline HfO₂ with an oxide layer of Eu, at 3.6×10¹⁴ cations/cm²", "family": "thinner and thicker dipole layers between amorphous silica and largely crystalline hafnia", "design": {"dopant": "Eu", "codopant": null, "share": 50, "cations": 4}, "added_cations_1e14_per_cm2": {"Eu": 3.63}, "method": "Learned potentials made this structure. NEP89 quenched the two films, and PET-MAD relaxed them, and then, with every mass set to 25 u, melted the middle of the stack at 5000 K, held it at 3200 K for 4.5 ps, cooled it to 1400 K in 9 ps and then to 100 K, and relaxed it. r²SCAN in VASP at 420 eV (PAW, Γ point, dipole correction) then relaxed it for up to 12 steps, towards 0.12 eV/Å. Atoms tagged 0 stayed where the potentials put them, and those tagged 2 moved as one body. A threshold shift is the vacuum step of a blank, which is the same stack with a layer of HfO₂, less this stack's. The learned potential is poor for open 4f shells, so it melted Y in place of Eu, and only the DFT relaxation tells the two apart. There Eu is trivalent, with its 4f electrons held in the core, so their levels are left out of the gap. Our DFT code has no PAW file of Eu, Gd or Yb with 4f in the core, so VASP calculated these cells. The undoped ones are our DFT code's. The blank's layer has as many cations as this one. What HSE06 adds to the blank is taken from a blank with eight. No cell was tested for whether bonds still join the silica to the hafnia.", "check_against_measurements": "At this dose the method failed its check. With La, Al and Y, mean shifts from the blank were 0.165 V off, where predicting no shift gives 0.166, though the three came out in the measured order. From the stack with no layer, which wasn't the check's zero, they were 0.05 V off. The measured values were interpolated or scaled from other doses, and the other elements and quantities are unchecked at this one. No measured shift was compared for Eu.", "limits": "There is no silicon channel, gate metal or fixed charge, and the layer was put at the interface by hand. The potentials have no explicit long-range electrostatics. PET-MAD's energies favour large dipoles more than r²SCAN's do, so it probably exaggerates differences between layers. The slab's free faces can set its gap. The melt's height is fixed by an assumed volume for each oxide, which the added thickness mostly repeats.", "note": "This is one small glass. Its step scatters from glass to glass by 0.6 to 1.2 V, depending on the layer, so only the mean of many is a prediction. A state's shares are of its weight inside VASP's PAW spheres, and another division would give other shares.", "zero_of_the_shifts": "The blank only adds HfO₂ to HfO₂, which should shift nothing, yet its vacuum step lies 0.21 ± 0.05 V from that of the stack with no layer, for an unknown cause. So the zero of these shifts is unsure by about that much, and those from the blank were mostly more negative than the measured ones.", "threshold_shift_of_all_cells_V": {"mean": -0.26, "standard_error": 0.078, "cells": 127, "mean_from_the_stack_with_no_layer": -0.049}, "r2SCAN": {"vacuum_step_hafnia_less_silica_eV": -1.286, "slab_gap_eV": 4.289, "highest_filled_state_shares": {"O": 0.95, "Si": 0.0, "Hf": 0.05, "Eu": 0.0}, "lowest_empty_state_shares": {"O": 0.13, "Si": 0.0, "Hf": 0.86, "Eu": 0.01}, "threshold_shift_V": -0.125, "largest_force_left_eV_per_angstrom": 0.082, "dopants": {"Eu": {"effective_coordination_number": 5.4, "oxygen_bond_angstrom": 2.315, "share_of_its_oxygens_on_Si": 0.35, "share_of_its_oxygens_on_Hf": 0.71}}, "Si_O_Si_bridges": 43, "oxygens_on_one_Si": 10, "O_O_bonds": 0}, "structure_from_the_learned_potentials": {"cell_angstrom": [10.5, 10.5, 28.0], "elements": "O Si O Si O O Si Si O Si O Si O O O O Si O O O O Si Si O O O Si O O O O O Si O O O O Si O O O O Si O O Si Si Si O O O Si O O Si O O O O O O Si Si O O O O O Si Si Si Si O Hf O O Hf O O O Hf Hf O O O Hf O Hf O Hf O O Hf O O O O Hf O O O O O Hf Hf O O Hf Hf O O Hf Hf O Hf O O Hf O O O O O O O O Hf O Hf O Hf O O O O O O Hf O O O Hf Hf Hf O Eu Eu Eu Eu O O O O O", "tags": "0011100001111100010101111001100101010111011010111111001101100000000000111122222221121211112122221211111121212222222221211112222111221212111121111111111111", "positions_angstrom": [[10.264, 2.8, 5.404], [2.263, 7.018, 6.948], [5.515, 3.427, 12.836], [10.435, 1.307, 13.617], [1.602, 8.512, 10.573], [3.798, 2.827, 8.193], [10.419, 5.594, 7.444], [8.931, 3.667, 5.913], [3.517, 6.931, 5.945], [4.54, 8.922, 11.177], [5.351, 1.723, 9.979], [4.102, 2.788, 9.823], [8.417, 4.264, 11.574], [3.85, 10.082, 10.222], [2.628, 7.058, 8.529], [5.298, 7.05, 7.769], [6.586, 6.3, 8.361], [10.272, 10.229, 13.9], [7.691, 7.498, 8.426], [8.668, 6.711, 10.699], [1.378, 5.684, 6.765], [5.361, 9.053, 13.985], [6.567, 0.563, 15.429], [8.983, 2.418, 9.828], [4.655, 8.509, 15.378], [4.754, 1.205, 6.252], [3.985, 2.627, 6.589], [6.06, 9.53, 10.787], [1.402, 1.64, 12.944], [5.816, 10.239, 8.222], [1.142, 0.468, 6.034], [10.294, 2.112, 15.056], [9.658, 3.0, 8.474], [5.587, 0.158, 14.222], [2.437, 2.69, 6.04], [3.832, 5.477, 13.081], [10.167, 6.987, 8.22], [7.554, 5.565, 11.07], [4.427, 4.188, 10.609], [7.977, 10.295, 15.441], [7.506, 3.908, 5.126], [1.861, 5.964, 10.86], [5.347, 0.118, 9.74], [3.308, 9.922, 7.344], [0.465, 3.216, 11.19], [5.055, 7.336, 6.182], [0.617, 9.624, 9.936], [9.053, 7.544, 9.321], [6.676, 5.456, 9.72], [9.248, 1.913, 12.585], [9.604, 8.972, 9.876], [4.92, 4.754, 12.09], [1.452, 8.335, 6.44], [1.031, 9.946, 8.441], [2.503, 7.2, 10.122], [2.801, 2.187, 10.596], [5.306, 8.948, 5.958], [4.045, 7.485, 10.649], [6.288, 5.729, 12.094], [5.923, 6.235, 5.316], [10.247, 4.506, 8.626], [1.723, 9.815, 7.019], [6.281, 4.722, 5.888], [6.855, 5.044, 7.377], [4.933, 3.802, 5.96], [8.547, 2.899, 7.295], [9.44, 5.187, 6.223], [0.447, 2.175, 7.889], [0.943, 2.064, 6.319], [4.836, 10.209, 6.917], [1.419, 1.866, 11.321], [9.348, 2.962, 11.326], [0.777, 5.08, 19.234], [2.264, 6.385, 18.719], [0.714, 6.364, 22.81], [0.709, 8.806, 22.872], [9.464, 2.418, 22.449], [2.46, 6.413, 20.851], [4.21, 6.363, 22.809], [2.461, 1.165, 20.867], [2.46, 7.659, 22.44], [4.314, 4.083, 17.572], [9.579, 7.45, 15.731], [9.46, 9.138, 21.058], [5.349, 8.325, 18.515], [5.963, 2.418, 22.449], [4.085, 5.398, 19.192], [6.284, 1.114, 18.695], [4.292, 8.938, 12.77], [1.062, 3.623, 16.516], [5.958, 6.417, 20.851], [0.378, 1.976, 17.584], [0.713, 5.0, 21.333], [2.461, 3.883, 21.052], [7.712, 8.806, 22.874], [0.712, 3.562, 22.868], [7.025, 2.102, 15.309], [9.461, 7.661, 22.442], [7.686, 5.018, 14.778], [4.56, 4.068, 15.549], [7.746, 10.132, 19.268], [9.881, 6.583, 13.282], [6.733, 8.304, 13.711], [9.469, 5.859, 18.621], [4.211, 10.252, 21.35], [8.188, 7.488, 18.415], [9.464, 6.413, 20.855], [9.537, 5.619, 14.972], [7.712, 10.254, 21.352], [5.963, 3.888, 21.054], [7.712, 1.12, 22.826], [2.462, 2.415, 22.45], [0.711, 10.252, 21.35], [9.465, 3.884, 21.05], [7.715, 5.0, 21.331], [0.715, 1.118, 22.826], [4.209, 8.804, 22.87], [9.258, 1.153, 16.569], [4.212, 1.118, 22.825], [7.703, 5.118, 19.209], [2.742, 2.73, 17.55], [1.986, 7.214, 14.667], [0.685, 10.221, 19.291], [5.962, 9.142, 21.062], [7.715, 3.562, 22.864], [5.962, 1.169, 20.867], [5.96, 7.66, 22.44], [9.924, 4.767, 16.954], [9.436, 9.109, 18.803], [9.922, 9.859, 17.061], [4.211, 4.999, 21.333], [2.46, 9.138, 21.059], [5.469, 5.84, 17.085], [9.462, 1.164, 20.869], [2.423, 5.191, 17.014], [7.71, 6.365, 22.804], [0.385, 7.502, 18.363], [2.091, 1.0, 18.51], [4.112, 0.212, 18.974], [2.389, 10.279, 16.966], [4.211, 3.561, 22.866], [6.25, 3.737, 14.596], [4.226, 9.351, 17.308], [6.254, 6.622, 18.705], [7.929, 1.77, 17.808], [1.066, 8.472, 16.218], [1.5, 5.886, 12.936], [8.821, 8.594, 13.973], [3.823, 6.364, 15.354], [0.809, 4.54, 14.699], [0.678, 0.53, 10.745], [2.926, 7.722, 17.343], [5.725, 0.289, 16.826], [5.504, 2.868, 18.44]]}, "structure_after_r2SCAN": {"cell_angstrom": [10.5, 10.5, 28.0], "elements": "O Si O Si O O Si Si O Si O Si O O O O Si O O O O Si Si O O O Si O O O O O Si O O O O Si O O O O Si O O Si Si Si O O O Si O O Si O O O O O O Si Si O O O O O Si Si Si Si O Hf O O Hf O O O Hf Hf O O O Hf O Hf O Hf O O Hf O O O O Hf O O O O O Hf Hf O O Hf Hf O O Hf Hf O Hf O O Hf O O O O O O O O Hf O Hf O Hf O O O O O O Hf O O O Hf Hf Hf O Eu Eu Eu Eu O O O O O", "tags": "0011100001111100010101111001100101010111011010111111001101100000000000111122222221121211112122221211111121212222222221211112222111221212111121111111111111", "positions_angstrom": [[10.264, 2.8, 5.404], [2.263, 7.018, 6.948], [5.741, 3.214, 12.756], [10.515, 1.149, 13.581], [1.619, 8.476, 10.569], [3.798, 2.827, 8.193], [10.419, 5.594, 7.444], [8.931, 3.667, 5.913], [3.517, 6.931, 5.945], [4.605, 8.851, 11.176], [5.4, 1.675, 9.962], [4.156, 2.737, 9.803], [8.517, 4.229, 11.51], [3.895, 10.049, 10.28], [2.628, 7.058, 8.529], [5.298, 7.05, 7.769], [6.586, 6.3, 8.361], [10.324, 10.061, 13.703], [7.691, 7.498, 8.426], [8.706, 6.715, 10.71], [1.378, 5.684, 6.765], [5.488, 8.808, 13.969], [6.756, 0.253, 15.445], [9.068, 2.372, 9.842], [4.797, 8.221, 15.35], [4.754, 1.205, 6.252], [3.985, 2.627, 6.589], [6.118, 9.456, 10.756], [1.489, 1.546, 12.94], [5.816, 10.239, 8.222], [1.142, 0.468, 6.034], [10.43, 1.811, 15.093], [9.658, 3.0, 8.474], [5.754, -0.1, 14.24], [2.437, 2.69, 6.04], [3.98, 5.192, 13.086], [10.167, 6.987, 8.22], [7.631, 5.524, 11.058], [4.538, 4.106, 10.6], [8.161, 9.98, 15.436], [7.506, 3.908, 5.126], [1.923, 5.894, 10.798], [5.385, 0.07, 9.755], [3.308, 9.922, 7.344], [0.562, 3.185, 11.235], [5.055, 7.336, 6.182], [0.642, 9.597, 9.934], [9.059, 7.55, 9.317], [6.721, 5.465, 9.722], [9.343, 1.896, 12.617], [9.621, 8.967, 9.884], [5.097, 4.556, 12.085], [1.452, 8.335, 6.44], [1.031, 9.946, 8.441], [2.531, 7.173, 10.119], [2.866, 2.142, 10.598], [5.306, 8.948, 5.958], [4.084, 7.441, 10.612], [6.39, 5.608, 12.113], [5.923, 6.235, 5.316], [10.247, 4.506, 8.626], [1.723, 9.815, 7.019], [6.281, 4.722, 5.888], [6.855, 5.044, 7.377], [4.933, 3.802, 5.96], [8.547, 2.899, 7.295], [9.44, 5.187, 6.223], [0.447, 2.175, 7.889], [0.943, 2.064, 6.319], [4.836, 10.209, 6.917], [1.496, 1.803, 11.324], [9.437, 2.918, 11.337], [0.982, 4.666, 19.194], [2.463, 5.975, 18.683], [0.92, 5.933, 22.757], [0.914, 8.375, 22.819], [9.669, 1.987, 22.396], [2.665, 5.982, 20.798], [4.415, 5.932, 22.756], [2.666, 0.735, 20.814], [2.665, 7.228, 22.388], [4.491, 3.676, 17.522], [9.734, 7.13, 15.686], [9.666, 8.707, 21.005], [5.586, 7.906, 18.447], [6.168, 1.987, 22.396], [4.274, 4.972, 19.149], [6.477, 0.728, 18.683], [4.396, 8.788, 12.769], [1.208, 3.26, 16.527], [6.163, 5.986, 20.798], [0.56, 1.595, 17.592], [0.918, 4.569, 21.28], [2.666, 3.453, 20.999], [7.917, 8.375, 22.82], [0.917, 3.131, 22.815], [7.208, 1.795, 15.326], [9.666, 7.231, 22.389], [7.846, 4.686, 14.788], [4.756, 3.667, 15.505], [7.95, 9.723, 19.231], [9.99, 6.188, 13.261], [6.846, 8.05, 13.641], [9.664, 5.466, 18.625], [4.416, 9.821, 21.296], [8.387, 7.076, 18.4], [9.669, 5.983, 20.802], [9.693, 5.292, 14.99], [7.918, 9.823, 21.299], [6.168, 3.457, 21.001], [7.918, 0.689, 22.773], [2.667, 1.984, 22.397], [0.916, 9.821, 21.297], [9.67, 3.453, 20.997], [7.92, 4.569, 21.278], [0.92, 0.688, 22.773], [4.414, 8.373, 22.817], [9.433, 0.807, 16.592], [4.418, 0.687, 22.772], [7.906, 4.707, 19.177], [2.907, 2.349, 17.539], [2.11, 6.851, 14.611], [0.898, 9.804, 19.248], [6.168, 8.711, 21.009], [7.92, 3.132, 22.811], [6.167, 0.739, 20.814], [6.166, 7.229, 22.388], [10.084, 4.411, 16.946], [9.622, 8.706, 18.767], [10.076, 9.507, 17.054], [4.416, 4.569, 21.28], [2.665, 8.708, 21.006], [5.684, 5.406, 17.069], [9.667, 0.734, 20.816], [2.611, 4.809, 16.988], [7.915, 5.934, 22.751], [0.579, 7.097, 18.353], [2.282, 0.626, 18.493], [4.317, -0.221, 18.98], [2.617, 9.928, 16.964], [4.416, 3.13, 22.813], [6.441, 3.393, 14.554], [4.438, 8.977, 17.316], [6.461, 6.201, 18.671], [8.102, 1.412, 17.82], [1.274, 8.13, 16.214], [1.607, 5.455, 12.865], [8.987, 8.278, 13.865], [4.006, 6.01, 15.315], [0.945, 4.184, 14.741], [0.714, 0.503, 10.74], [3.142, 7.343, 17.352], [5.922, -0.082, 16.833], [5.639, 2.443, 18.407]]}, "run_times": ["melt and quench of 2 cells with the learned potential PET-MAD, 64 runs (154 atoms): 1,886 to 5,614 s each on 4 vCPUs (AMD EPYC, Intel Xeon).", "r²SCAN relaxation in VASP, 127 runs (154 atoms): 874 to 3,984 s each on 16 vCPUs (AMD EPYC, Intel Xeon).", "HSE06 single point in VASP, 4 runs (154 atoms): 1,485 to 1,872 s each on 16 vCPUs (AMD EPYC, Intel Xeon)."]}